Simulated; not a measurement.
{"formula": "Zn2Cr2O7", "space_group": "C2/c", "property": "Bader charges", "method": {"name": "r²SCAN+U (U = 1 eV on Cr), with Bader's analysis of the density", "program": "our DFT code", "known_error": "In our tests on over 100 crystals, our DFT code's and VASP's mean charges of an element differed by 0.01 e in the median, and by about 0.3 e at most, in perchlorates, where our DFT code's match a calculation with all the electrons."}, "notes": ["Sites are numbered by element in the order of the structure's list, and are given only where an element's atoms differ by 0.05 e or more.", "A Bader charge is not an oxidation state: in a salt it's usually smaller, and in an alloy it also counts how the atoms share the space.", "Our own script averages the atoms' charges, and gives any maximum of the density on a bond between two like atoms of a non-metal or metalloid to those atoms.", "Electrons between the atoms, as in an electride, count as an atom's unless the density has a maximum there.", "The remaining notes are on the crystal's structure and ground state.", "r²SCAN+U can choose the wrong magnetic order, or give one to a crystal that really has none."], "caution": "The crystal's structure or ground state is in some doubt; see the notes after the results.", "values": {"mean_charges_e": {"Zn": 1.43, "Cr": 2.14, "O": -1.02}, "charges_of_unlike_sites_e": {"O1": -0.97, "O2": -1.07, "O3": -0.96, "O4": -1.06}, "mean_basin_volumes_Å3": {"Zn": 9.9, "Cr": 7.5, "O": 14.9}}, "structure": {"cell": {"a": 7.151, "b": 8.328, "c": 9.899, "beta": 109.38}, "sites": [["Zn", "8f", 0.044, 0.1786, 0.484], ["Cr", "8f", 0.2079, 0.5026, 0.7041], ["O", "4e", 0, 0.5419, 0.25], ["O", "8f", 0.0989, 0.0143, 0.6382], ["O", "8f", 0.1669, 0.3311, 0.1091], ["O", "8f", 0.2382, 0.3431, 0.6049]], "relaxed_in": "r²SCAN+U (U = 1 eV on Cr)", "starting_structure": "a calculated one from the Alexandria database"}, "ground_state": {"method": "r²SCAN+U", "program": "our DFT code", "energy_above_hull_meV_per_atom": 108, "magnetic_order": "ferromagnetic"}, "notes_on_the_results": {"notes": ["The remaining notes are on the crystal's structure and ground state.", "The crystal comes out as a metal with its U, which suits insulators: a U favours moments, and an order of charges or orbitals that would open a gap can be missed."]}, "run_times": {"this_property": ["Our DFT code, r²SCAN+U single point with Bader charges (22 atoms, 324 k-points, spin-polarised): 92 s on 16 vCPUs (AMD EPYC)."]}}